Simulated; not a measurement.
{"material": "amorphous In₅₄Zn₄₆ oxide", "family": "amorphous oxide semiconductors", "design": {"base": "Zn", "second": "In", "second_percent": 54, "third": null, "third_percent": 0, "fourth": null, "fourth_percent": 0}, "nominal_atomic_percent": {"In": 23.79, "O": 55.95, "Zn": 20.26}, "method": "One cell of this glass, which learned potentials quenched from the melt and DFT then relaxed. One cell's values scatter about the glass's. Springs kept the hot anions from pairing. So fast a quench leaves more disorder than a real glass has, and the composition may really crystallise or unmix. VASP then calculated the cells in r²SCAN+rVV10 at one k-point, without spin. A cell counts as relaxed if no force is over 0.15 eV/Å. A learned potential proposes how the ions follow a strain or a field, and directions in which it slides are pinned. That can leave one cell's modulus a fifth too high. The moduli are Voigt's averages, an upper bound. Neighbours are counted within 1.32 times the cation's usual distance to its three nearest anions, and their means are over the cations. The mean bond length averages each kind of bond's median. The formation energy is from the elements' crystals and molecules, whose runs had their own cutoff and k-meshes, with no correction. The electrons' responses are plain r²SCAN's. ε∞ is from our DFT code, by perturbation theory on a 3×3×3 mesh, with the cells as VASP had relaxed them. The ions' part of κ is VASP's, with Born charges from a finite field at one k-point. The spectrum is VASP's, of independent electrons on a 3×3×3 mesh, with the empty bands raised by HSE06's shift. Tauc's line is fitted where α is 30,000 to 200,000 per cm, and no gap is given where it ends well below the cells' lowest transitions. The index is at 633 nm, from our DFT code's ε∞, with that spectrum's dispersion.", "check_against_measurements": {"summary": "Against measurements on dense films and bulk glasses of oxides and oxynitrides, this method's mean error, and its root-mean-square error in a change, were: density 1% low and 5% (45 cases); Young's modulus 18% low and 21% (29 cases); index 1% high and 3% (34 cases); dielectric constant κ 3% low and 37% (76 cases); Tauc gap 13% low and 23% (31 cases, and 1 with no value). Over amorphous materials of all sorts, they were 1% high and 2% for 50 bond lengths, and 1% high and 13% for 53 coordination numbers. No formation energy or thermal conductivity was compared. Those cases had ε∞ from VASP's finite field at one k-point, so the index and κ with our DFT code's ε∞ haven't been compared with measurements.", "properties": {"density": {"bar": "met", "least_change_taken_as_resolved": "12%"}, "Young's modulus": {"bar": "missed, with an error in a change of 21% (23% among films), against a bar of 11% and 64% for predicting no change", "least_change_taken_as_resolved": "26%"}, "refractive index": {"bar": "missed, with an error in a change of 4.1% among films, against a bar of 3.5% and 19% for predicting no change", "least_change_taken_as_resolved": "7%"}, "dielectric constant κ": {"bar": "missed, with an error in a change of 37% (45% among films), against a bar of 15% and 90% for predicting no change", "least_change_taken_as_resolved": "57%"}, "mean bond length": {"bar": "missed, with an error in a change of 2.7% among films, against a bar of 2% and 22% for predicting no change", "least_change_taken_as_resolved": "4%"}, "mean coordination number": {"bar": "missed, with an error in a change of 13% (15% among films), against a bar of 10% and 69% for predicting no change", "least_change_taken_as_resolved": "17%"}}}, "atoms_in_the_cell": {"In": 24, "O": 57, "Zn": 21}, "density_g_per_cm3": 6.354, "youngs_modulus_gpa": 99.98, "mean_coordination": 4.844, "mean_bond_length_angstrom": 2.084, "formation_energy_ev_per_atom": -1.653, "static_dielectric_constant": 14.277, "refractive_index": 2.238, "bulk_modulus_gpa": 109.54, "shear_modulus_gpa": 37.088, "electronic_dielectric_constant": 4.577, "hse06_gap_between_levels_at_gamma_ev": 2.032, "failures": [], "structure_from_the_learned_potential": {"cubic_cell_side_angstrom": 10.998, "positions_angstrom": {"In": [[1.268, 3.048, 3.251], [1.839, 10.108, 7.277], [10.797, 5.163, 8.638], [4.058, 7.656, 7.478], [5.988, 5.342, 4.819], [7.402, 2.236, 5.328], [1.52, 0.986, 10.265], [6.833, 1.595, 1.801], [7.905, 9.956, 10.429], [2.792, 9.058, 1.401], [6.718, 1.752, 9.292], [9.126, 6.633, 0.498], [3.708, 0.392, 4.034], [0.536, 6.346, 2.71], [6.056, 4.63, 0.724], [3.667, 4.186, 9.372], [0.221, 8.771, 10.363], [9.974, 1.732, 8.333], [8.806, 3.763, 3.017], [2.476, 5.313, 5.794], [10.863, 7.985, 6.425], [8.343, 10.238, 2.843], [3.575, 5.672, 2.384], [6.967, 8.294, 5.693]], "O": [[6.524, 10.256, 6.17], [3.928, 4.705, 4.352], [4.037, 5.336, 0.369], [9.077, 1.12, 6.35], [6.396, 3.856, 6.594], [0.817, 2.063, 5.13], [10.8, 7.661, 1.186], [10.845, 2.334, 10.355], [10.471, 2.638, 2.3], [7.06, 6.4, 0.261], [0.968, 4.808, 4.457], [7.573, 8.523, 3.708], [2.408, 7.318, 2.649], [1.102, 0.86, 8.203], [3.056, 2.086, 2.929], [7.335, 9.129, 1.277], [2.678, 2.725, 10.606], [10.181, 5.033, 10.616], [5.747, 3.751, 9.658], [1.621, 4.662, 1.839], [5.259, 0.252, 2.561], [7.923, 1.197, 3.567], [8.774, 8.593, 6.84], [8.342, 3.005, 9.021], [8.487, 0.482, 0.963], [3.07, 0.404, 6.059], [5.197, 2.89, 1.544], [5.314, 7.075, 5.963], [10.722, 5.936, 6.734], [3.813, 9.646, 8.041], [2.297, 7.201, 6.494], [8.432, 5.781, 8.219], [2.233, 8.347, 10.575], [10.332, 10.709, 3.255], [9.206, 8.261, 10.037], [6.748, 3.649, 3.759], [9.385, 5.727, 2.513], [2.374, 10.095, 3.113], [9.033, 3.751, 5.14], [7.839, 3.43, 1.105], [5.193, 1.77, 5.093], [7.798, 6.355, 5.148], [1.751, 5.199, 9.552], [6.586, 8.701, 9.144], [3.298, 0.032, 0.113], [4.755, 8.298, 0.9], [0.46, 9.928, 5.716], [0.095, 3.352, 7.593], [3.108, 3.712, 7.194], [10.766, 7.697, 4.231], [5.671, 5.979, 2.7], [5.026, 1.311, 8.171], [4.412, 6.402, 9.044], [0.361, 10.638, 0.316], [8.412, 0.282, 8.872], [0.583, 8.763, 8.276], [6.064, 0.302, 10.662]], "Zn": [[9.234, 3.295, 10.816], [2.847, 6.625, 10.362], [8.952, 7.139, 3.796], [6.415, 7.59, 2.03], [10.359, 0.841, 1.51], [1.068, 3.995, 0.073], [10.84, 3.732, 5.717], [4.878, 10.945, 6.739], [0.722, 9.39, 3.791], [5.633, 7.454, 10.263], [4.806, 3.017, 3.549], [10.488, 0.605, 5.033], [8.839, 5.348, 6.347], [8.239, 10.485, 7.091], [4.465, 10.729, 9.548], [8.114, 7.662, 8.49], [7.059, 4.485, 8.373], [3.711, 1.753, 1.045], [5.496, 10.035, 1.162], [1.847, 2.14, 6.839], [4.757, 2.756, 6.741]]}}, "structure_relaxed_by_dft": {"cubic_cell_side_angstrom": 10.962, "positions_angstrom": {"In": [[1.275, 3.046, 3.24], [1.832, 10.065, 7.239], [10.76, 5.152, 8.614], [4.031, 7.635, 7.459], [5.954, 5.323, 4.813], [7.373, 2.22, 5.319], [1.523, 0.978, 10.224], [6.811, 1.577, 1.773], [7.883, 9.926, 10.392], [2.769, 9.04, 1.391], [6.702, 1.754, 9.253], [9.084, 6.618, 0.497], [3.714, 0.384, 4.023], [0.528, 6.323, 2.702], [6.036, 4.611, 0.735], [3.66, 4.178, 9.33], [0.222, 8.735, 10.32], [9.946, 1.723, 8.307], [8.773, 3.736, 3.014], [2.442, 5.321, 5.78], [10.829, 7.95, 6.389], [8.302, 10.204, 2.845], [3.563, 5.658, 2.38], [6.919, 8.269, 5.675]], "O": [[6.512, 10.235, 6.138], [3.894, 4.684, 4.345], [4.019, 5.31, 0.368], [9.048, 1.13, 6.326], [6.378, 3.854, 6.588], [0.833, 2.058, 5.104], [10.778, 7.629, 1.169], [10.814, 2.315, 10.327], [10.445, 2.637, 2.286], [7.031, 6.366, 0.235], [0.954, 4.806, 4.429], [7.515, 8.491, 3.693], [2.399, 7.304, 2.653], [1.095, 0.845, 8.173], [3.045, 2.063, 2.912], [7.34, 9.074, 1.26], [2.675, 2.714, 10.549], [10.148, 5.019, 10.589], [5.731, 3.73, 9.642], [1.623, 4.65, 1.828], [5.304, 0.201, 2.607], [7.921, 1.218, 3.546], [8.744, 8.56, 6.796], [8.325, 3.003, 8.985], [8.471, 0.475, 0.95], [3.059, 0.393, 6.034], [5.178, 2.871, 1.544], [5.243, 7.067, 5.902], [10.7, 5.9, 6.702], [3.798, 9.618, 8.027], [2.266, 7.228, 6.452], [8.42, 5.768, 8.207], [2.238, 8.331, 10.519], [10.292, 10.66, 3.238], [9.169, 8.236, 9.998], [6.72, 3.64, 3.758], [9.339, 5.703, 2.498], [2.377, 10.066, 3.107], [8.999, 3.735, 5.131], [7.809, 3.41, 1.105], [5.184, 1.757, 5.091], [7.754, 6.337, 5.153], [1.747, 5.19, 9.511], [6.546, 8.69, 9.098], [3.297, 0.027, 0.132], [4.735, 8.257, 0.903], [0.442, 9.902, 5.691], [0.105, 3.34, 7.579], [3.088, 3.716, 7.17], [10.721, 7.664, 4.215], [5.659, 5.943, 2.692], [5.003, 1.312, 8.153], [4.411, 6.354, 8.995], [0.394, 10.587, 0.331], [8.389, 0.282, 8.84], [0.554, 8.742, 8.242], [6.05, 0.321, 10.646]], "Zn": [[9.207, 3.28, 10.795], [2.838, 6.602, 10.346], [8.903, 7.106, 3.79], [6.391, 7.564, 2.036], [10.339, 0.837, 1.5], [1.059, 3.986, 0.069], [10.807, 3.718, 5.702], [4.866, 10.906, 6.725], [0.725, 9.355, 3.776], [5.615, 7.422, 10.223], [4.789, 3.004, 3.541], [10.455, 0.611, 5.0], [8.802, 5.314, 6.335], [8.24, 10.445, 7.057], [4.456, 10.691, 9.525], [8.084, 7.647, 8.451], [7.034, 4.489, 8.371], [3.69, 1.767, 1.027], [5.478, 9.991, 1.158], [1.844, 2.131, 6.819], [4.732, 2.759, 6.718]]}}, "run_times": ["melt and quench on the learned potential PET-MAD-S 1.6, 6 runs (100 to 102 atoms): 5,627 to 13,929 s each on 4 vCPUs (AMD EPYC, Intel Xeon).", "r²SCAN response to a field in our DFT code, 4 runs (100 to 102 atoms): 29 to 33 s each on one H100."]}